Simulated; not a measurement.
{"formula": "BaRhIrGa2", "space_group": "I-4m2", "property": "optical response and colour of a metal", "method": {"name": "r²SCAN", "program": "dft", "known_error": "In our tests on 21 metals, its reflectance near 633 nm missed the measured one by 4 percentage points in the median, but by 19 to 28 in copper, TiN and AuAl₂, and in an earlier test by 38 in VN."}, "notes": ["The spectrum is that of independent particles, without local fields or spin–orbit coupling. The free electrons' damping isn't calculated, but taken as 0.1 eV. The transitions between bands are smeared by 0.1 eV, and their lifetimes, which would smooth peaks and dips, are left out.", "A reflectance is a flat surface's at normal incidence, and the colour is that of its mirror reflection in daylight. They and ε are means over polarisations. The film is free-standing and has that mean ε, and the sunlight is AM1.5G. The sphere is far smaller than the wavelength, and a value for a range is a mean over photon energy.", "The lowest plasmon is taken as the first energy at which ε₁ rises through zero with an ε₂ under 2, or under 5 if that zero is sharp. The strongest peak of energy loss can lie far higher. Over 8 eV ε₁ often grazes zero, so the plasmon can be many eV wide, and another zero could have counted. Its energy hasn't been tested against measurement."], "structure": {"cell": {"a": 4.415, "c": 10.604}, "sites": [["Ba", "2a", 0, 0, 0], ["Rh", "2c", 0, 0.5, 0.25], ["Ir", "2d", 0, 0.5, 0.75], ["Ga", "4e", 0, 0, 0.3553]], "relaxed_in": "r²SCAN", "starting_structure": "a calculated one from the Open Quantum Materials Database"}, "values": {"unscreened_plasma_energy_of_free_electrons_eV": 2.46, "least_unscreened_plasma_energy_over_polarisations_eV": 2.27, "polarisation_of_plasmon_and_onset": "across c", "lowest_plasmon_eV": 11.99, "interband_onset_eV": null, "reflectance_percent": {"450 nm": 49, "550 nm": 50, "633 nm": 52, "650 nm": 52}, "permittivity_at_633_nm": {"ε1": -2.1, "ε2": 19}, "interband_ε2": {"0.5 eV": 37, "0.75 eV": 40, "1 eV": 38, "1.25 eV": 32, "1.5 eV": 26, "2 eV": 19, "3 eV": 9.8, "5 eV": 6.4}, "plasmonic_quality_−ε1/ε2_at_633_nm": 0.11, "colour_CIELAB": {"L*": 76, "a*": 2, "b*": 1, "C*": 2}, "sunlight_absorbed_by_an_opaque_piece_percent": 44, "daylight_through_a_10_nm_film_percent": 29, "width_of_hyperbolic_range_eV": 0.0, "absorption_of_a_small_sphere_in_water_um2_per_um3": {"400 to 700 nm": 19, "700 to 1350 nm": 5.6}, "mean_interband_ε2_from_800_to_2500_nm": 34}, "ground_state": {"method": "r²SCAN", "program": "dft", "energy_above_hull_meV_per_atom": 48, "magnetic_order": "none"}, "notes_on_the_results": {"notes": ["The free electrons' plasma energy is 2.46 eV (2.5 across c and 2.3 along c). The plasmon is given for light polarised across c, where the crystal conducts best. That polarisation's ε₁ first rises through zero at 0.44 eV, but with an ε₂ of 38 that is too damped to count as a plasmon. The lowest zero that is sharp, or has little loss, is the plasmon at 11.99 eV.", "Up to 8 eV, the mean ε₂ of the transitions between bands has a local peak of 6.8 at 4.8 eV. For light polarised across c, the ε₂ of the transitions between bands is already over 1 at 0.3 eV, the lowest energy that is looked at, so no onset is given. A clear window, in which it stays under 1 just above the plasmon, is looked for only where the plasmon lies under 5 eV.", "At 633 nm, by axis, ε is −3.0 + 26i across c and −0.38 + 6.2i along c. Depending on the polarisation, it reflects 60% across c and 36% along c, a contrast of 24 points.", "The absorption of a small sphere of it in water has no strong, clear peak between 0.5 and 5 eV, but rises to 66 μm² per μm³ by 5 eV. The sphere's plasmon needs ε₁ near −3.5 and a small ε₂.", "From 2.01 eV to 5.06 eV, ε₁ is negative for one polarisation and positive for another, and that is the widest of several such stretches. But to count as hyperbolic it has to be larger in size than ε₂ in both, and no such range is 0.05 eV wide. Within that stretch it comes nearest at 3.84 eV, where ε is −2.6 + 6.5i across c and 3.1 + 5.5i along c."]}, "run_times": {"this_property": ["r²SCAN single point with independent-particle optics (5 atoms, 576 k-points, 82 bands, k·p interpolation between the k-points): 56 s on 4 vCPUs (AMD EPYC)."]}}